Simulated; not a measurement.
{"material": "amorphous Hf₅₈Si₂₄La₁₈ oxide", "family": "amorphous high-κ oxides", "design": {"base": "Hf", "second": "Si", "second_percent": 24, "third": "La", "third_percent": 18, "fourth": null, "fourth_percent": 0, "nitrogen": 0}, "nominal_atomic_percent": {"Hf": 19.93, "La": 6.19, "O": 65.64, "Si": 8.25}, "method": "One cell of this glass, which learned potentials quenched from the melt and DFT then relaxed. One cell's values scatter about the glass's. Springs kept the hot anions from pairing. So fast a quench leaves more disorder than a real glass has, and the composition may really crystallise or unmix. VASP then calculated the cells in r²SCAN+rVV10 at one k-point, without spin. A cell counts as relaxed if no force is over 0.15 eV/Å. A learned potential proposes how the ions follow a strain or a field, and directions in which it slides are pinned. That can leave one cell's modulus a fifth too high. The moduli are Voigt's averages, an upper bound. Neighbours are counted within 1.32 times the cation's usual distance to its three nearest anions, and their means are over the cations. The mean bond length averages each kind of bond's median. The formation energy is from the elements' crystals and molecules, whose runs had their own cutoff and k-meshes, with no correction. The electrons' responses are plain r²SCAN's. The spectrum is of independent electrons on a finer mesh, with the empty bands raised by HSE06's shift. Tauc's line is fitted where α is 30,000 to 200,000 per cm, and no gap is given where it ends well below the cells' lowest transitions. The index is at 633 nm, from ε∞ in a finite field, with that spectrum's dispersion.", "check_against_measurements": {"summary": "Against measurements on dense films and bulk glasses of oxides and oxynitrides, this method's mean error, and its root-mean-square error in a change, were: density 1% low and 5% (45 cases); Young's modulus 18% low and 21% (29 cases); index 1% high and 3% (34 cases); dielectric constant κ 3% low and 37% (76 cases); Tauc gap 13% low and 23% (31 cases, and 1 with no value). Over amorphous materials of all sorts, they were 1% high and 2% for 50 bond lengths, and 1% high and 13% for 53 coordination numbers. No formation energy or thermal conductivity was compared.", "properties": {"density": {"bar": "met", "least_change_taken_as_resolved": "12%"}, "Young's modulus": {"bar": "missed, with an error in a change of 21% (23% among films), against a bar of 11% and 64% for predicting no change", "least_change_taken_as_resolved": "26%"}, "refractive index": {"bar": "missed, with an error in a change of 4.1% among films, against a bar of 3.5% and 19% for predicting no change", "least_change_taken_as_resolved": "7%"}, "dielectric constant κ": {"bar": "missed, with an error in a change of 37% (45% among films), against a bar of 15% and 90% for predicting no change", "least_change_taken_as_resolved": "57%"}, "Tauc gap": {"bar": "missed, with an error in a change of 23%, against a bar of 9% and 39% for predicting no change", "least_change_taken_as_resolved": "26%"}, "mean bond length": {"bar": "missed, with an error in a change of 2.7% among films, against a bar of 2% and 22% for predicting no change", "least_change_taken_as_resolved": "4%"}, "mean coordination number": {"bar": "missed, with an error in a change of 13% (15% among films), against a bar of 10% and 69% for predicting no change", "least_change_taken_as_resolved": "17%"}}}, "atoms_in_the_cell": {"Hf": 20, "La": 6, "O": 65, "Si": 8}, "density_g_per_cm3": 7.22, "youngs_modulus_gpa": 101.995, "mean_coordination": 5.824, "mean_bond_length_angstrom": 2.118, "formation_energy_ev_per_atom": -3.547, "bulk_modulus_gpa": 92.991, "shear_modulus_gpa": 38.717, "failures": [], "structure_from_the_learned_potential": {"cubic_cell_side_angstrom": 10.96, "positions_angstrom": {"Hf": [[5.431, 5.573, 8.543], [10.562, 4.673, 4.455], [7.41, 7.557, 10.171], [7.672, 3.62, 10.042], [5.362, 1.635, 8.407], [2.601, 4.951, 0.123], [1.482, 1.953, 7.96], [5.6, 2.383, 4.797], [7.615, 3.818, 2.692], [0.305, 10.469, 5.716], [5.269, 9.196, 1.855], [8.512, 5.564, 7.017], [2.006, 5.64, 7.878], [7.403, 9.451, 6.646], [1.995, 7.182, 4.099], [9.702, 7.952, 4.293], [2.937, 4.183, 5.224], [1.015, 2.919, 2.084], [2.579, 8.661, 0.393], [5.046, 9.599, 9.269]], "La": [[8.757, 2.003, 6.784], [0.956, 10.23, 2.645], [8.253, 0.215, 3.149], [10.638, 6.727, 1.167], [10.28, 8.35, 8.426], [4.54, 1.542, 1.362]], "O": [[7.547, 10.768, 5.252], [1.835, 6.923, 10.808], [2.362, 1.454, 2.859], [0.986, 0.988, 9.642], [6.21, 5.663, 2.954], [1.166, 4.618, 9.539], [7.642, 2.441, 4.213], [3.476, 10.114, 1.71], [3.518, 5.273, 9.234], [6.061, 10.544, 7.787], [1.649, 7.643, 8.061], [5.646, 3.053, 2.789], [9.926, 8.83, 2.495], [8.374, 3.891, 8.195], [10.493, 5.699, 8.086], [9.557, 9.119, 6.021], [3.456, 1.51, 8.042], [4.993, 0.47, 10.123], [6.378, 10.805, 1.879], [7.659, 7.992, 3.715], [7.583, 1.476, 9.368], [4.67, 7.612, 2.874], [8.757, 10.445, 8.082], [3.35, 5.568, 3.627], [1.561, 5.787, 5.678], [2.646, 3.007, 0.773], [9.203, 6.251, 5.253], [9.501, 3.931, 5.918], [0.699, 8.665, 4.696], [9.358, 7.67, 10.395], [4.89, 4.138, 5.256], [6.904, 7.717, 1.242], [10.666, 2.937, 8.416], [5.927, 8.207, 6.084], [3.317, 2.179, 5.275], [4.213, 5.544, 1.169], [2.9, 9.561, 9.51], [4.641, 8.542, 0.099], [1.198, 10.024, 7.54], [4.654, 0.683, 3.885], [5.73, 7.609, 8.941], [5.709, 3.482, 9.243], [6.301, 2.068, 6.674], [9.587, 4.462, 10.434], [7.637, 2.939, 0.986], [0.269, 1.317, 6.532], [6.578, 5.415, 6.991], [6.972, 5.584, 10.038], [0.057, 6.452, 3.53], [2.18, 3.779, 7.115], [0.124, 1.227, 1.214], [2.154, 10.766, 4.831], [3.868, 9.03, 7.413], [3.381, 8.068, 5.143], [8.237, 7.518, 7.913], [9.503, 10.957, 10.509], [9.848, 3.584, 2.947], [8.513, 5.815, 2.28], [7.186, 9.686, 10.045], [1.324, 3.632, 4.007], [1.844, 8.004, 2.232], [1.007, 4.81, 1.413], [10.366, 0.262, 4.113], [0.81, 9.818, 0.223], [3.999, 6.394, 7.053]], "Si": [[2.371, 9.086, 8.059], [3.091, 0.965, 4.251], [7.334, 6.888, 2.596], [10.534, 4.371, 9.127], [4.592, 6.013, 2.653], [8.181, 10.921, 9.544], [4.4, 7.833, 6.338], [0.129, 0.33, 10.794]]}}, "structure_relaxed_by_dft": {"cubic_cell_side_angstrom": 10.924, "positions_angstrom": {"Hf": [[5.372, 5.554, 8.523], [10.57, 4.687, 4.487], [7.337, 7.552, 10.173], [7.637, 3.644, 10.079], [5.362, 1.639, 8.374], [2.553, 4.855, 0.078], [1.466, 1.924, 7.925], [5.601, 2.352, 4.79], [7.597, 3.825, 2.719], [0.302, 10.428, 5.691], [5.25, 9.181, 1.914], [8.502, 5.635, 6.987], [1.878, 5.613, 7.88], [7.39, 9.43, 6.594], [1.984, 7.137, 4.046], [9.665, 7.946, 4.245], [2.937, 4.159, 5.237], [0.988, 2.886, 2.119], [2.604, 8.581, 0.378], [5.033, 9.581, 9.225]], "La": [[8.761, 2.017, 6.755], [0.989, 10.18, 2.631], [8.306, 0.227, 3.064], [10.589, 6.588, 1.107], [10.242, 8.388, 8.457], [4.523, 1.536, 1.352]], "O": [[7.573, 10.743, 5.193], [1.827, 6.865, 10.728], [2.361, 1.43, 2.866], [1.051, 0.984, 9.645], [6.164, 5.629, 2.954], [1.066, 4.578, 9.512], [7.645, 2.472, 4.232], [3.452, 10.064, 1.715], [3.458, 5.198, 9.171], [6.051, 10.526, 7.741], [1.618, 7.656, 7.965], [5.632, 3.035, 2.797], [9.806, 8.934, 2.512], [8.583, 4.051, 8.334], [10.482, 5.732, 8.049], [9.556, 9.071, 6.002], [3.465, 1.542, 7.987], [4.987, 0.492, 10.079], [6.371, 10.784, 1.855], [7.583, 7.976, 3.732], [7.597, 1.519, 9.338], [4.563, 7.541, 2.805], [8.73, 10.463, 8.001], [3.316, 5.491, 3.602], [1.482, 5.754, 5.623], [2.607, 2.937, 0.756], [9.129, 6.239, 5.189], [9.488, 3.971, 5.953], [0.703, 8.637, 4.637], [9.29, 7.614, 10.364], [4.897, 4.112, 5.26], [6.855, 7.7, 1.264], [10.628, 2.858, 8.423], [5.918, 8.167, 6.054], [3.33, 2.165, 5.256], [4.19, 5.449, 1.124], [2.909, 9.492, 9.474], [4.681, 8.555, 0.113], [1.221, 10.085, 7.536], [4.662, 0.63, 3.886], [5.693, 7.585, 8.899], [5.72, 3.485, 9.21], [6.33, 2.073, 6.661], [9.569, 4.481, 10.517], [7.629, 2.921, 1.017], [0.243, 1.326, 6.482], [6.598, 5.312, 7.035], [6.904, 5.582, 10.063], [0.027, 6.445, 3.486], [2.114, 3.767, 7.091], [0.096, 1.186, 1.229], [2.164, 10.701, 4.839], [3.864, 9.016, 7.353], [3.37, 8.021, 5.093], [8.2, 7.555, 7.858], [9.519, 10.88, 10.407], [9.847, 3.588, 2.958], [8.47, 5.81, 2.293], [7.179, 9.679, 9.983], [1.334, 3.594, 4.016], [1.801, 7.943, 2.186], [1.04, 4.773, 1.45], [10.378, 0.318, 4.1], [0.831, 9.749, 0.205], [3.979, 6.355, 7.013]], "Si": [[2.372, 9.082, 8.004], [3.102, 0.932, 4.251], [7.278, 6.866, 2.615], [10.335, 4.33, 9.065], [4.543, 5.936, 2.61], [8.17, 10.913, 9.481], [4.385, 7.794, 6.297], [0.163, 0.307, 10.761]]}}, "run_times": ["melt and quench on the learned potential PET-MAD-S 1.6 (with VASP's single points, to correct its pressure), 6 runs (96 to 102 atoms): 6,900 to 11,826 s each on 4 vCPUs (AMD EPYC).", "r²SCAN+rVV10 relaxation in VASP, 6 runs (96 to 102 atoms): 470 to 3,016 s each on 16 vCPUs (AMD EPYC, Intel Xeon).", "r²SCAN response to a field in VASP, 4 runs (99 to 102 atoms): 1,252 to 2,500 s each on 16 vCPUs (AMD EPYC, Intel Xeon).", "r²SCAN+rVV10 force constants in VASP, 4 runs (99 to 102 atoms): 678 to 1,124 s each on 16 vCPUs (AMD EPYC, Intel Xeon).", "r²SCAN+rVV10 elastic constants in VASP, 6 runs (96 to 102 atoms): 1,005 to 2,796 s each on 16 vCPUs (AMD EPYC, Intel Xeon).", "HSE06 levels in VASP, 4 runs (99 to 102 atoms): 224 to 412 s each on 16 vCPUs (AMD EPYC, Intel Xeon).", "r²SCAN optical spectrum in VASP, 4 runs (99 to 102 atoms): 648 to 1,313 s each on 16 vCPUs (AMD EPYC, Intel Xeon)."]}